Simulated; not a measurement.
{"material": "amorphous La₆₁Ti₃₉ oxide", "nominal_atomic_percent": {"La": 22.63, "O": 62.89, "Ti": 14.47}, "how_its_cells_were_made": "The learned potential PET-MAD-S 1.6 cooled 6 melts of about 97 atoms (starting temperature 3500 to 4200 K) at 77 to 93 K/ps, with its pressure corrected to DFT's, to 45% of their starting temperature, and then to 300 K in a few ps. VASP, in r²SCAN+rVV10 without spin, then relaxed each glass's atoms and volume at 0 K. Springs kept the hot anions from pairing. So fast a quench leaves more disorder than a real glass has, and the composition may really crystallise or unmix.", "cell": "Number 1 of 6. One cell's values scatter about the glass's.", "atoms_in_the_cell": {"La": 22, "O": 61, "Ti": 14}, "structure": {"method": "A learned potential's quench, last relaxed in r²SCAN+rVV10 by our DFT code.", "cubic_cell_side_angstrom": 11.149, "positions_angstrom": {"La": [[6.67, 2.47, 5.84], [2.46, 1.87, 5.99], [10.05, 5.15, 0.24], [5.85, 5.81, 1.0], [1.93, 9.37, 5.21], [0.02, 8.89, 1.76], [0.37, 1.8, 2.81], [9.85, 0.62, 11.12], [7.55, 3.05, 9.5], [10.57, 8.77, 8.81], [1.43, 6.09, 7.35], [8.4, 5.92, 7.29], [5.74, 10.58, 0.01], [4.35, 4.34, 8.24], [4.61, 7.97, 8.73], [5.28, 10.59, 3.64], [10.11, 0.2, 5.8], [5.07, 6.69, 4.93], [8.12, 7.97, 3.14], [0.81, 2.77, 9.06], [8.95, 4.6, 3.62], [1.39, 5.5, 3.19]], "O": [[2.32, 8.19, 0.53], [7.7, 4.17, 0.95], [3.34, 10.73, 6.71], [10.75, 4.06, 2.27], [4.61, 4.32, 4.76], [8.62, 9.71, 7.05], [7.67, 0.37, 4.42], [2.27, 8.42, 8.11], [10.51, 9.05, 4.68], [3.71, 0.98, 0.54], [9.58, 9.11, 11.03], [6.07, 7.72, 10.8], [5.22, 1.54, 9.63], [11.14, 4.79, 5.14], [1.17, 10.32, 10.01], [0.89, 1.62, 0.17], [4.92, 3.37, 1.68], [10.43, 4.43, 7.81], [0.54, 6.7, 9.7], [6.46, 7.6, 7.15], [1.15, 0.4, 4.64], [7.33, 9.88, 2.01], [8.3, 6.9, 0.98], [9.82, 3.09, 10.3], [6.01, 10.64, 7.35], [9.79, 11.12, 8.89], [2.19, 3.85, 7.42], [10.41, 6.81, 3.08], [7.94, 1.48, 7.56], [1.29, 7.03, 5.24], [1.71, 8.18, 3.03], [0.65, 10.25, 7.22], [4.48, 9.56, 1.71], [1.24, 5.58, 0.84], [4.52, 1.59, 4.31], [5.57, 4.01, 10.4], [6.67, 6.26, 3.21], [10.47, 7.25, 6.99], [6.93, 3.24, 3.56], [2.95, 3.36, 10.22], [6.59, 8.91, 4.81], [4.65, 2.1, 7.07], [9.9, 10.84, 2.44], [8.68, 1.88, 1.82], [8.58, 3.97, 5.87], [2.36, 3.17, 3.5], [3.86, 6.46, 2.41], [3.5, 6.17, 9.84], [7.33, 9.51, 9.49], [4.04, 10.2, 9.35], [8.74, 6.89, 9.47], [6.31, 0.98, 1.87], [3.95, 8.68, 4.12], [10.06, 2.28, 4.57], [0.13, 2.0, 6.91], [8.74, 6.67, 5.1], [6.65, 4.24, 7.67], [3.93, 6.35, 7.0], [7.7, 0.82, 10.24], [1.47, 10.76, 1.73], [2.58, 1.07, 8.52]], "Ti": [[4.2, 3.16, 3.47], [2.01, 6.65, 10.77], [2.13, 10.28, 8.31], [6.94, 9.24, 6.56], [10.38, 3.51, 6.18], [3.35, 8.2, 2.25], [2.06, 0.22, 0.18], [8.14, 0.27, 2.69], [4.48, 0.59, 8.15], [7.99, 8.01, 10.65], [6.95, 2.75, 1.88], [4.32, 2.67, 11.0], [10.55, 7.31, 5.1], [8.02, 11.07, 8.58]]}}, "density": {"method": "The volume that VASP's r²SCAN+rVV10 gave after the learned potential's quench.", "known_error": "It was 4% from the measured density (root mean square) in 45 oxide glasses and dense films.", "g_per_cm3": 5.63}, "thermal_conductivity": {"method": "Calculated by the harmonic theory of Allen and Feldman, in r²SCAN+rVV10 without spin, by our plane-wave PAW DFT code. That relaxed the cell's atoms again at its volume, to 0.003 eV/Å, and found its force constants by perturbation theory, at 500 eV and Γ. They were interpolated to 4×4×4 wavevectors, with the long-ranged forces of the Born charges. A mode's diffusivity sums its couplings to the others by the heat flux, and we gave that sum's delta function a Gaussian's standard deviation of 1 meV, which is four spacings of the lower half of the modes. The modes have Bose–Einstein statistics, and the structure is frozen at every temperature. Anharmonicity, the long free paths of sound waves, any electrons' heat and a film's interfaces are left out.", "known_error": "It usually reads low, and it failed its check on films. For about 55 bulk oxide glasses at room temperature, it gave a median 0.8 of the measured value, and 0.65 to 1.1 for eight in ten. About a quarter of those were measured as diffusivities, which we multiplied by our own heat capacities. For 19 oxide and nitride films the median was 0.8 too, but that range was 0.5 to 1.6, and it predicted the changes between one laboratory's films no better than assuming none. In–Zn and In–Ga–Zn oxides read 0.45 to 0.75, and no oxide of Hf or Zr could be checked. Other temperatures are nearly unchecked, and the cold values can be much lower still, as Si₃N₄'s was at 100 K.", "at_300_k_w_per_m_k": 0.775, "along_x_y_and_z_at_300_k_w_per_m_k": [0.767, 0.789, 0.769], "by_temperature_w_per_m_k": {"100 K": 0.413, "150 K": 0.556, "200 K": 0.657, "250 K": 0.727, "300 K": 0.775, "400 K": 0.834, "500 K": 0.867, "600 K": 0.886}}, "dielectric_response": {"method": "Perturbation theory in r²SCAN+rVV10 by our DFT code, on a shifted 2×2×2 mesh, with the ions' part from the harmonic modes at Γ. One soft mode can dominate that part in a cell.", "known_error": "These weren't themselves checked against measurements. In 356 oxide cells both constants were a median 2% above those of a method in VASP, whose static constant erred by about 25% against measured oxides. That one was 1.6 to 1.8 times too high for five of nine films with much La or Zr, and only 0.4 to 0.6 of the four highest measured constants, those of Nb₂O₅, SrTa₂O₆, LaLuO₃ and a bismuth borate.", "electronic_dielectric_constant": 4.55, "static_dielectric_constant": 24.6, "mean_born_charges_e": {"La": 4.26, "O": -2.53, "Ti": 4.32}}, "run_times": ["r²SCAN+rVV10 relaxation, perturbation theory with a field and Allen–Feldman sums in our DFT code (97 atoms): 667 s on 16 vCPUs (AMD EPYC)."]}